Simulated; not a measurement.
{"formula": "La3Al4Sn2", "space_group": "P-62m", "property": "orbital make-up of the electronic states", "method": {"name": "r²SCAN, with Löwdin's projections of the states", "program": "our DFT code", "known_error": "In our tests on 61 crystals, our DFT code and VASP agreed within 0.05 eV on a centre and 1 point on a share nine times in ten, but another choice of orbitals often changes a share by 10 to 60% of itself, and typically moves a centre by 0.1 eV, or by 0.3 for an early metal's d and 0.7 for a metal's p."}, "notes": ["Our DFT code projects the states on free atoms' orbitals, made orthogonal by Löwdin's method, and our own script averages over energy, so counts and shares are approximate.", "A shell's centre is the mean energy of the middle 80% of its filled states, over all its element's atoms, and its marks are the means around their 10% and 90% points. Its count includes its share of the bonds, so a formally empty shell has one too.", "Energies are from the Fermi level, and states are counted down to −12 eV, or −17 for La 5d, Al 3p, Sn 5s and Sn 5p. A shell may have gaps between its marks, so its centre is a mean and needn't be a level. Weight in a distant band can pull a mark far out, and the centre too.", "Densities of states are of both spins, and are converged to about 5%, except beside narrow peaks and in dips. Those at the Fermi level are averaged over about 0.1 eV, so beside a steep edge they take in its tail.", "The rest of the states lies in shells that aren't named, such as most elements' outer s, or in no orbital, as between the atoms. Most metals' empty p shells aren't projected on, so their neighbours' counts and shares take in part of that weight.", "The d shell of La is wide enough to take in part of the neighbours' states, so its weight in the filled states and at the Fermi level can be too high.", "The f shell of La is empty in the free atom, so its count is mixed in from other states, and its weight in the filled states and at the Fermi level depends much on the projection.", "These states are calculated without spin–orbit coupling, which would split Sn 5p."], "caution": "The crystal's structure or ground state is in some doubt; see the notes after the results.", "structure": {"cell": {"a": 7.623, "c": 4.547}, "sites": [["La", "3f", 0.392, 0, 0], ["Al", "1a", 0, 0, 0], ["Al", "3g", 0.776, 0, 0.5], ["Sn", "2d", "1/3", "2/3", 0.5]], "relaxed_in": "r²SCAN", "starting_structure": "a calculated one from the Alexandria database"}, "values": {"filled_shells": {"La 5d": {"electrons_per_atom": 2.3, "centre_eV": -2.3, "lower_mark_eV": -6.4, "upper_mark_eV": -0.5}, "La 4f": {"electrons_per_atom": 0.2, "centre_eV": -1.6, "lower_mark_eV": -4.4, "upper_mark_eV": -0.4}, "Al 3p": {"electrons_per_atom": 2.0, "centre_eV": -3.18, "lower_mark_eV": -7.3, "upper_mark_eV": -1.0}, "Sn 5s": {"electrons_per_atom": 1.3, "centre_eV": -7.59, "lower_mark_eV": -8.5, "upper_mark_eV": -4.5}, "Sn 5p": {"electrons_per_atom": 2.7, "centre_eV": -2.32, "lower_mark_eV": -4.8, "upper_mark_eV": -1.0}}, "states_at_the_fermi_level_per_eV_per_atom": 0.26, "mean_states_per_eV_per_atom_in_ranges_from_the_fermi_level": {"−1.5 to 0 eV": 0.42, "−0.3 to 0 eV": 0.24, "0 to 0.3 eV": 0.51, "0 to 1.5 eV": 0.81}, "shares_at_the_fermi_level_percent": {"La 5d": 56, "Al 3p": 19, "La 4f": 6, "Sn 5p": 5, "Sn 5s": 1, "the rest": 13}, "states_at_the_fermi_level_per_eV_per_atom_of_its_element": {"La 5d": 0.44, "La 4f": 0.048, "Al 3p": 0.11, "Sn 5s": 0.009, "Sn 5p": 0.062}}, "ground_state": {"method": "r²SCAN", "program": "our DFT code", "energy_above_hull_meV_per_atom": 69, "magnetic_order": "none"}, "notes_on_the_results": {"notes": ["Within 1.5 eV of the Fermi level the density of states, per eV and atom and averaged over about 0.1 eV, is highest (1.37) at the upper end of that range. Within 1.5 eV of the Fermi level it is lowest (0.21) at −0.10 eV.", "The remaining notes are on the crystal's structure and ground state.", "The crystal lies 69 meV per atom above another structure of this formula, one from Alexandria in space group C2/m."]}, "run_times": {"this_property": ["Our DFT code, r²SCAN single point with density of states (9 atoms, 288 k-points, 1,500-point k-mesh for the density of states): 25 s on 16 vCPUs (Intel Xeon)."]}}